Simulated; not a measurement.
{"formula": "Ga11O15N", "space_group": "P1", "property": "relaxed structure and formation energy", "method": {"name": "r²SCAN", "program": "dft", "known_error": "On oxides and halides in our tests, it missed measured formation enthalpies by 0.07 eV per atom and volumes by 1% on average. Its competing phases and elements may have used any of our builds. Put on one zero, their energies agreed within 0.13 meV per atom in nine of ten, but about one magnetic run in fifty ended in another state."}, "notes": ["A learned potential took the relaxation's first steps, and DFT finished it. No distortion of lower symmetry was looked for, except any that an order of spins or orbitals brings, so the crystal may be unstable against one.", "The hull is built from a list of measured and predicted phases of these elements, in the same method. Most of those were relaxed by a learned potential and then loosely by DFT, which in a few left the potential's cell as it was.", "A label such as Ga1 counts that element's sites, in the structure's order.", "The formation energy is relative to α-Ga, O₂ molecules and N₂ molecules.", "Our list of phases has no other structure of this formula, so none was compared.", "The relaxed crystal is itself among the listed phases, one from the Materials Project.", "The gap in r²SCAN is typically 20 to 30% too narrow, by our tests."], "caution": "Some of these results are doubtful; see the notes after them.", "values": {"formation_energy_eV_per_atom": -1.938, "energy_above_hull_meV_per_atom": 43, "cohesive_energy_eV_per_atom": 4.85, "band_gap_eV": 2.48, "density_g_per_cm3": 6.07, "volume_Å3_per_atom": 10.34, "magnetic_order": "none", "dimensions_of_bonding": 3, "is_polar": true, "nearest_neighbours_Å": {"Ga–O": 1.82, "Ga–N": 1.87}, "neighbours": {"Ga1, Ga4, Ga5 and Ga8": "6 O at 1.88 to 2.10 Å [GaO₆ octahedron, uneven bonds, angles 80 to 103°]", "Ga2, Ga3 and Ga9": "5 O at 1.92 to 2.17 Å and 1 N at 1.92 to 1.97 Å", "Ga6, Ga7 and Ga10": "4 O at 1.82 to 1.92 Å [GaO₄ tetrahedron, angles 107 to 113°]", "Ga11": "3 O (1 at 1.86, 1 at 1.90 and 1 at 1.92 Å) and 1 N at 1.87 Å [GaO₃N tetrahedron, angles 105 to 113°]", "O1, O4, O7, O8, O13 and O14": "3 Ga at 1.82 to 1.97 Å", "O2, O3, O5, O6, O9, O10, O11 and O15": "4 Ga at 1.88 to 2.10 Å", "O12": "4 Ga at 1.88 to 2.17 Å", "N": "4 Ga (1 at 1.87, 2 at 1.92 and 1 at 1.97 Å)"}, "shortest_distances_of_other_pairs_Å": {"Ga–Ga": 2.83}, "lowest_mixture_of_other_formulas": [{"formula": "Ga2O3", "space_group": "C2/m", "share_of_atoms": 0.926, "formation_energy_eV_per_atom": -2.087, "structure_is_from": "the Materials Project"}, {"formula": "GaN", "space_group": "P6_3mc", "share_of_atoms": 0.074, "formation_energy_eV_per_atom": -0.653, "structure_is_from": "the Materials Project"}], "energy_above_that_mixture_meV_per_atom": 43}, "structure": {"cell": {"a": 5.799, "b": 5.888, "c": 8.178, "alpha": 89.82, "beta": 88.3, "gamma": 89.79}, "sites": [["Ga", "1a", 0, 0, 0], ["Ga", "1a", 0.0031, 0.5124, 0.0097], ["Ga", "1a", 0.2235, 0.2604, 0.265], ["Ga", "1a", 0.4579, 0.5108, 0.529], ["Ga", "1a", 0.4584, 0.9978, 0.528], ["Ga", "1a", 0.4789, 0.7591, 0.1445], ["Ga", "1a", 0.5001, 0.2485, 0.8815], ["Ga", "1a", 0.7308, 0.7517, 0.7646], ["Ga", "1a", 0.7352, 0.2613, 0.2641], ["Ga", "1a", 0.9576, 0.2548, 0.6477], ["Ga", "1a", 0.9806, 0.742, 0.3791], ["O", "1a", 0.22, 0.7603, 0.023], ["O", "1a", 0.2286, 0.248, 0.0151], ["O", "1a", 0.2348, 0.254, 0.5135], ["O", "1a", 0.2463, 0.7554, 0.4998], ["O", "1a", 0.4787, 0.0293, 0.2746], ["O", "1a", 0.4796, 0.4885, 0.2732], ["O", "1a", 0.4963, 0.9926, 0.7555], ["O", "1a", 0.4981, 0.5083, 0.7571], ["O", "1a", 0.7013, 0.2523, 0.5065], ["O", "1a", 0.7093, 0.753, 0.5185], ["O", "1a", 0.7468, 0.7575, 0.0095], ["O", "1a", 0.7498, 0.2424, 0.0222], ["O", "1a", 0.9631, 0.5088, 0.7776], ["O", "1a", 0.9632, 0.9948, 0.7703], ["O", "1a", 0.9795, 0.0164, 0.2553], ["N", "1a", 0.9797, 0.4801, 0.2496]], "relaxed_in": "r²SCAN", "before_relaxation": {"source": "a calculated one from the Materials Project", "space_group": "P1", "cell": {"a": 5.871, "b": 5.961, "c": 8.303, "alpha": 89.86, "beta": 88.41, "gamma": 89.77}, "sites": [["Ga", "1a", 0, 0, 0], ["Ga", "1a", 0.0003, 0.511, 0.01], ["Ga", "1a", 0.2262, 0.2605, 0.2642], ["Ga", "1a", 0.4639, 0.5103, 0.5283], ["Ga", "1a", 0.4645, 0.9978, 0.527], ["Ga", "1a", 0.4768, 0.759, 0.1426], ["Ga", "1a", 0.5006, 0.2496, 0.8795], ["Ga", "1a", 0.7335, 0.7525, 0.7639], ["Ga", "1a", 0.7381, 0.2613, 0.2639], ["Ga", "1a", 0.9627, 0.2549, 0.6492], ["Ga", "1a", 0.9874, 0.7402, 0.3783], ["O", "1a", 0.2183, 0.7588, 0.0217], ["O", "1a", 0.2291, 0.2475, 0.0135], ["O", "1a", 0.2396, 0.2538, 0.5135], ["O", "1a", 0.2521, 0.7549, 0.5001], ["O", "1a", 0.481, 0.0296, 0.274], ["O", "1a", 0.4821, 0.4892, 0.273], ["O", "1a", 0.4999, 0.9941, 0.7536], ["O", "1a", 0.5006, 0.509, 0.7555], ["O", "1a", 0.7079, 0.2521, 0.5054], ["O", "1a", 0.7163, 0.7528, 0.5187], ["O", "1a", 0.7448, 0.7574, 0.0081], ["O", "1a", 0.7489, 0.2438, 0.0224], ["O", "1a", 0.9646, 0.5088, 0.7784], ["O", "1a", 0.9651, 0.9956, 0.7714], ["O", "1a", 0.9825, 0.0149, 0.2542], ["N", "1a", 0.9824, 0.4789, 0.2487]]}}, "notes_on_the_results": {"notes": ["Through its 3 to 6 O and 0 to 1 N, each Ga shares edges with 0 to 6 Ga, and corners with 6 to 11 Ga (Ga–O/N–Ga 118 to 130°).", "No moments survive from a start with parallel spins.", "Whether the band gap is direct is left open, since the calculated cell is nearly 2 copies of a smaller one, whose bands it folds together."]}, "run_times": {"relaxation_and_ground_state": ["The learned potential PET-MAD, first guess at the structure, which DFT may not use (27 atoms): 11 s on 4 vCPUs (AMD EPYC).", "r²SCAN single point, 2 runs (27 atoms): 14 s (36 k-points, spin-polarised) and 27 s (150 k-points) on 16 vCPUs (AMD EPYC).", "r²SCAN relaxation (27 atoms, 36 k-points, 4 steps): 15 s on 16 vCPUs (AMD EPYC).", "r²SCAN single point with band energies, 2 runs (27 atoms, 36 k-points): 13 s (bands at 7 k-points) and 32 s (bands at 130 k-points) on 16 vCPUs (AMD EPYC).", "Together these used 28 vCPU-minutes."]}}